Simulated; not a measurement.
{"formula": "C12H12N2S2", "space_group": "P2_1/c", "property": "effective masses", "method": {"name": "r²SCAN+rVV10 without spin–orbit coupling or phonons, as the bare bands' conductivity masses, averaged over each edge's carriers at 300 K", "program": "The DFT code and BoltzTraP2 26.3.1"}, "notes": ["A carrier's mass is the harmonic mean over directions.", "The distance to the next band is the least at one k-point, among the states within 0.1 eV of the edge.", "Values are capped at 50 mₑ. A heavier mass is only rough, and the interpolation's noise can make it far too light.", "Coordinates of k are in the reciprocal axes of the conventional cell.", "The remaining notes are on the crystal's structure and ground state.", "In a crystal of molecules, the gap in r²SCAN+rVV10 was typically 35 to 45% narrower than by G₀W₀ in our tests."], "structure": {"cell": {"a": 8.49, "b": 5.282, "c": 13.275, "beta": 112.74}, "sites": [["C", "4e", 0.0215, 0.0965, 0.4667], ["C", "4e", 0.0572, 0.5549, 0.643], ["C", "4e", 0.1001, 0.0381, 0.8477], ["C", "4e", 0.1814, 0.0936, 0.4612], ["C", "4e", 0.2227, 0.2212, 0.9003], ["C", "4e", 0.4364, 0.5307, 0.3173], ["H", "4e", 0.123, 0.6122, 0.2996], ["H", "4e", 0.1555, 0.0835, 0.1852], ["H", "4e", 0.2709, 0.5536, 1.0037], ["H", "4e", 0.3423, 0.5256, 0.2334], ["H", "4e", 0.4231, 0.7041, 0.358], ["H", "4e", 0.4355, 0.0228, 0.183], ["N", "4e", 0.0993, 0.7315, 0.5864], ["S", "4e", 0.4237, 0.2426, 0.8942]], "relaxed_in": "r²SCAN+rVV10", "starting_structure": "a measured one from the Crystallography Open Database"}, "values": {"electron_mass_mₑ": 3.1, "electron_masses_by_direction_mₑ": {"along b": 1.9, "along a": 2.3, "normal to the ab plane": 45}, "electron_density_of_states_mass_mₑ": 4.5, "effective_density_of_conduction_states_at_300_K_per_cm3": 2.4e+20, "conduction_bottom_at": "zone-boundary point k = (0.5, 0, 0)", "distance_to_the_next_conduction_band_eV": 0.0, "hole_mass_mₑ": 3.9, "hole_masses_by_direction_mₑ": {"along a": 2.3, "along b": 3.1, "normal to the ab plane": "over 50"}, "hole_density_of_states_mass_mₑ": 6.0, "effective_density_of_valence_states_at_300_K_per_cm3": 3.7e+20, "valence_top_at": "zone-boundary point k = (0.5, 0.5, 0)", "distance_to_the_next_valence_band_eV": 0.0}, "ground_state": {"method": "r²SCAN+rVV10", "program": "dft", "energy_above_hull_meV_per_atom": 188, "magnetic_order": "none"}, "notes_on_the_results": {"notes": ["Holes, whose edge lies at the zone-boundary point k = (0.5, 0.5, 0): 2.30 mₑ along a, 3.09 along b and 130 normal to the ab plane, with a harmonic mean of 3.91. Their density-of-states mass, with all bands and valleys, is 6.04 mₑ. Two bands meet at the edge, to within 5 meV."], "on_the_method": {"known_error": "We have no test on crystals of molecules or on bands as narrow as its electrons' and holes', whose masses depend strongly on the functional, and whose real carriers often hop as small polarons."}}, "run_times": {"this_property": ["r²SCAN+rVV10 single point with band energies, 6 runs (56 atoms, 18 k-points): from 5 s (bands at 2 k-points) to 38 s (bands at 320 k-points) on 16 vCPUs, summing to 2.4 min.", "BoltzTraP2, band interpolation and Boltzmann transport (56 atoms, 6 bands, 291 irreducible k-points): 2 s on 4 vCPUs (AMD EPYC).", "Together these used 38 vCPU-minutes."]}}